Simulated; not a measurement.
{"formula": "La6RuAu5", "space_group": "Immm", "property": "electric field gradients and quadrupole couplings", "method": {"name": "r²SCAN", "program": "dft", "known_error": "These runs use's own PAW data, which differ from the ground state's."}, "notes": ["The gradients are for atoms at rest. Vzz is the tensor's principal value of largest size. A coupling is the size of eQVzz/h, for the isotope's tabulated quadrupole moment Q (Stone, IAEA, INDC(NDS)-0833, 2021). A site's number counts its element's sites in the structure's order.", "Spin–orbit coupling is left out, which can move the gradients at and beside Au. In our tests it moved some heavy elements' by next to nothing, and Bi's in Bi₂Se₃ by over half."], "caution": "Some of these results are doubtful; see the notes after them.", "values": {"sites": {"La1": {"Vzz_1e21_V_per_m2": 2.14, "asymmetry": 0.14, "isotope": "139La", "quadrupole_coupling_size_MHz": 10.7, "highest_NQR_line_MHz": 2.28}, "La2": {"Vzz_1e21_V_per_m2": -1.3, "asymmetry": 0.63, "isotope": "139La", "quadrupole_coupling_size_MHz": 6.5, "highest_NQR_line_MHz": 1.33}, "Ru": {"Vzz_1e21_V_per_m2": 0.4, "asymmetry": 0.4, "isotope": "101Ru", "quadrupole_coupling_size_MHz": 4.41, "highest_NQR_line_MHz": 1.28}, "Au1": {"Vzz_1e21_V_per_m2": 6.72, "asymmetry": 0.73, "Vzz_axis": "along c", "isotope": "197Au", "quadrupole_coupling_size_MHz": 88.9, "highest_NQR_line_MHz": 48.2}, "Au2": {"Vzz_1e21_V_per_m2": -3.83, "asymmetry": 0.62, "Vzz_axis": "along c", "isotope": "197Au", "quadrupole_coupling_size_MHz": 50.6, "highest_NQR_line_MHz": 26.9}, "Au3": {"Vzz_1e21_V_per_m2": -3.74, "asymmetry": 0.15, "Vzz_axis": "along c", "isotope": "197Au", "quadrupole_coupling_size_MHz": 49.4, "highest_NQR_line_MHz": 24.8}}}, "structure": {"cell": {"a": 5.247, "b": 7.445, "c": 15.925}, "sites": [["La", "4g", 0, 0.2312, 0], ["La", "8l", 0, 0.2602, 0.3428], ["Ru", "2b", 0, 0.5, 0.5], ["Au", "2c", 0.5, 0.5, 0], ["Au", "4i", 0, 0, 0.1854], ["Au", "4j", 0.5, 0, 0.3307]], "relaxed_in": "r²SCAN", "starting_structure": "a calculated one from the Alexandria database"}, "ground_state": {"method": "r²SCAN", "program": "dft", "energy_above_hull_meV_per_atom": 73, "magnetic_order": "none"}, "notes_on_the_results": {"notes": ["At Au1, a coarser mesh of k-points changes the gradient by 7%.", "At Au2, a coarser mesh of k-points changes the gradient by 12%.", "At Au3, a coarser mesh of k-points changes the gradient by 9%.", "By Löwdin's projections in the DFT code, Au1's d orbitals hold 9.60 electrons, and dxy + dx²−y² − (dxz + dyz)/2 − dz² is +0.01, with z along the axis of Vzz; Au2's d orbitals hold 9.59 electrons, and dxy + dx²−y² − (dxz + dyz)/2 − dz² is −0.01, with z along the axis of Vzz; Au3's d orbitals hold 9.61 electrons, and dxy + dx²−y² − (dxz + dyz)/2 − dz² is 0.00, with z along the axis of Vzz. These counts move charge from anions to cations, so they compare only between sites with like neighbours, and to about 0.03 electron. A positive imbalance makes Vzz more positive, but uneven p orbitals, which aren't counted, often outweigh it.", "The gradient at Au1, Au2 and Au3 is less sure than the known error says. Those of linear gold(I) were 11 to 38% too small, and those of square-planar gold(III) up to 1.9 mm/s off, most of all where the measured one is near zero.", "At La1, La2 and Ru, a coarser mesh of k-points may change the gradient by up to a quarter, or by 0.04 × 10²¹ V/m² where it is small."]}, "run_times": {"this_property": ["r²SCAN single point with electric field gradients (12 atoms, 576 k-points): 2.7 min on 4 vCPUs (Intel Xeon).", "r²SCAN single point with electric field gradients on a coarser k-mesh as a check (12 atoms, 320 k-points): 66 s on 4 vCPUs (Intel Xeon).", "r²SCAN single point (12 atoms, 320 k-points): 16 s on 16 vCPUs (AMD EPYC).", "Together these used 20 vCPU-minutes."]}}